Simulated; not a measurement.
{"formula": "BaF2", "space_group": "Fm-3m", "property": "relaxed structure and ground state", "method": {"name": "rVV10", "program": "VASP 6.6.1", "in_general": "The crystal is relaxed with density functional theory in VASP, a plane-wave PAW code, using rVV10, a nonlocal van der Waals functional, with spin. DFT starts from a learned potential's guess (PET-MAD or PET-OMat) where that lies near the starting structure, and from the starting structure too where the guess goes far. A few collinear magnetic orders are tried wherever a moment survives, and the relaxation keeps the starting symmetry unless such an order lowers it. All this is at 0 K, for perfectly ordered crystals, without zero-point energy, spin–orbit coupling or a Hubbard U. VASP gives the energies, forces and stresses, and our own optimiser moves the atoms and the cell, with the stress corrected for the finite cutoff."}, "values": {"volume_Å3_per_atom": 19.97, "density_g_per_cm3": 4.86, "formation_energy_eV_per_atom": -4.058, "band_gap_eV": 6.26, "least_direct_gap_eV": 6.37, "magnetic_order": "none"}, "structure": {"cell": {"a": 6.211}, "sites": [["Ba", "4a", 0, 0, 0], ["F", "8c", 0.25, 0.25, 0.25]], "relaxed_in": "rVV10", "starting_structure": "a measured one from the Crystallography Open Database", "before_relaxation": {"space_group": "Fm-3m", "cell": {"a": 6.2}, "sites": [["Ba", "4a", 0, 0, 0], ["F", "8c", 0.25, 0.25, 0.25]]}}, "measured": ["Measured at an unlisted temperature: a = 6.200 Å (Wyckoff, Crystal Structures, volume 1, 1963; COD 9009004). The relaxed volume is 0.5% larger."], "notes_on_the_results": {"notes": ["Relaxed BaF₂: space group Fm-3m, 3 atoms in the primitive cell, 19.97 Å³ per atom, 4.86 g/cm³", "Neighbours: Ba has 8 F at 2.69 Å [BaF₈ cube]. F has 4 Ba at 2.69 Å.", "Formation energy: −4.058 eV per atom, from bcc Ba (space group Im-3m) and F₂ molecules.", "Magnetism: no moments survive from a start with parallel spins.", "Band gap (rVV10): 6.26 eV, indirect, from a point near k = (0.46, 0.46, 0) to Γ. The least direct gap is 6.37 eV, at Γ. Here k is in the reciprocal axes of the conventional cell."]}, "run_times": {"this_calculation": ["VASP, rVV10 single point, 2 runs (3 atoms): 12 s (7×7×7 k-mesh) and 15 s (4×4×4 k-mesh, spin-polarised, light settings) on 16 vCPUs.", "The learned potential PET-OMat, finite-difference Hessian to precondition DFT's relaxation (3 atoms): 14 s on 4 vCPUs (AMD EPYC).", "VASP, rVV10 relaxation (3 atoms, 4×4×4 k-mesh, 3 steps): 34 s on 16 vCPUs (AMD EPYC).", "VASP, rVV10 single point with band energies (3 atoms, 6×6×6 k-mesh, bands at 57 k-points): 19 s on 16 vCPUs (AMD EPYC).", "Together these used 22 vCPU-minutes."]}}